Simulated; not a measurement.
{"formula": "InGaO2", "space_group": "R-3m", "property": "optical response and colour of a metal", "method": {"name": "r²SCAN", "program": "dft", "known_error": "In our tests on 21 metals, its reflectance near 633 nm missed the measured one by 4 percentage points in the median, but by 19 to 28 in copper, TiN and AuAl₂, and in an earlier test by 38 in VN."}, "notes": ["The spectrum is that of independent particles, without local fields or spin–orbit coupling. The free electrons' damping isn't calculated, but taken as 0.1 eV. The transitions between bands are smeared by 0.1 eV, and their lifetimes, which would smooth peaks and dips, are left out.", "A reflectance is a flat surface's at normal incidence, and the colour is that of its mirror reflection in daylight. They and ε are means over polarisations. The film is free-standing and has that mean ε, and the sunlight is AM1.5G. The sphere is far smaller than the wavelength, and a value for a range is a mean over photon energy."], "caution": "Some of these results are doubtful; see the notes after them.", "structure": {"cell": {"a": 2.988, "c": 19.594}, "sites": [["In", "3a", 0, 0, 0], ["Ga", "3b", 0, 0, 0.5], ["O", "6c", 0, 0, 0.1151]], "relaxed_in": "r²SCAN", "starting_structure": "a calculated one from the Alexandria database"}, "values": {"unscreened_plasma_energy_of_free_electrons_eV": null, "polarisation_of_plasmon_and_onset": "none, as they are those of the mean ε", "lowest_plasmon_eV": null, "interband_onset_eV": null, "reflectance_percent": {"450 nm": 46, "550 nm": 39, "633 nm": 35, "650 nm": 35}, "permittivity_at_633_nm": {"ε1": 10, "ε2": 9.4}, "interband_ε2": {"0.5 eV": 9.3, "0.75 eV": 7.9, "1 eV": 6.9, "1.25 eV": 6.7, "1.5 eV": 7.1, "2 eV": 9.7, "3 eV": 6.4, "5 eV": 3.1}, "colour_CIELAB": {"L*": 69, "a*": -3, "b*": -7, "C*": 8}, "sunlight_absorbed_by_an_opaque_piece_percent": 64, "daylight_through_a_10_nm_film_percent": 32, "width_of_hyperbolic_range_eV": 0.0, "absorption_of_a_small_sphere_in_water_um2_per_um3": {"400 to 700 nm": 11, "700 to 1350 nm": 3.0}, "mean_interband_ε2_from_800_to_2500_nm": 7.4}, "ground_state": {"method": "r²SCAN", "program": "dft", "energy_above_hull_meV_per_atom": 49, "magnetic_order": "none"}, "notes_on_the_results": {"notes": ["In this method it is a semimetal, whose few free carriers depend on how the Fermi level is smeared. Their plasma energy comes out about 1.2 eV (1.4 across c and 0.3 along c), which is too rough to count as a value, and the plasmon gets none either.", "Up to 8 eV, the mean ε₂ of the transitions between bands has local peaks of 9.3 at 0.6 eV, 17 at 2.4 eV, 4.7 at 4.3 eV and 3.6 at 7.5 eV. It is already over 1 at 0.3 eV, the lowest energy that is looked at, so no onset is given.", "At 633 nm, by axis, ε is 12 + 14i across c and 6.8 + 0.32i along c. Depending on the polarisation, it reflects 43% across c and 20% along c, a contrast of 23 points.", "Between 0.5 and 5 eV, a small sphere of it in water absorbs with its most prominent peak at 3.75 eV, where its cross-section for each volume is 62 μm² per μm³ and ε is −1.8 + 3.7i for the polarisation that absorbs most. The sphere's plasmon needs ε₁ near −3.5 and a small ε₂.", "From 2.47 eV to 4.77 eV, ε₁ is negative for one polarisation and positive for another, and that is the widest of several such stretches. But to count as hyperbolic it has to be larger in size than ε₂ in both, and no such range is 0.05 eV wide. Within that stretch it comes nearest at 3.28 eV, where ε is −3.8 + 6.1i across c and 7.5 + 1.8i along c.", "The remaining notes are on the crystal's structure and ground state.", "The ground state's bands, in r²SCAN, touch or overlap only slightly, and that functional can close a real gap."]}, "run_times": {"this_property": ["r²SCAN single point with independent-particle optics (4 atoms, 722 k-points, 17 empty bands): 21 min on 4 vCPUs (AMD EPYC)."]}}